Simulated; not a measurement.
{"formula": "NiV2O6", "space_group": "C2/c", "property": "refractive index and optical absorption", "method": {"name": "r²SCAN+U by independent particles, moved to HSE06's gap, without excitons, local fields, phonons or spin–orbit coupling", "program": "dft", "known_error": "We have no test on magnets, and in our tests on 54 other crystals with direct gaps over 1.2 eV, it missed the refractive index measured below the gap by 3% on average."}, "notes": ["In a magnet one shift for all transitions is crude, and those within an ion's own shell, which colour many such crystals, are missing.", "The onsets share the error of HSE06's gap. In our tests on 44 magnetic insulators of 3d metals, HSE06 missed the measured gap, mostly an edge of absorption, by 0.7 eV on average, and was usually too wide.", "Coordinates of k are in the reciprocal axes of the conventional cell.", "The remaining notes are on the crystal's structure and ground state.", "In our tests on oxides of divalent Mn or Ni, the gap in r²SCAN with a U was mostly too narrow, by up to 1.8 eV.", "r²SCAN+U can choose the wrong magnetic order, or give one to a crystal that really has none."], "caution": "The crystal's structure or ground state is in some doubt; see the notes after the results.", "values": {"refractive_index_at_long_wavelengths": 2.14, "electronic_permittivity": 4.58, "refractive_index_at_589_nm": 2.23, "refractive_index_at_589_nm_by_polarisation": {"along c": 2.14, "perpendicular to the bc plane": 2.26, "along b": 2.3}, "birefringence_at_long_wavelengths": 0.142, "birefringence_at_589_nm": 0.155, "abbe_number": 16, "onset_of_direct_absorption_at_1_per_μm_eV": 3.94, "onset_above_band_gap_eV": 0.02, "onset_of_direct_absorption_at_10_per_μm_eV": 4.08, "direct_absorption_at_589_nm_per_μm": 0, "efficiency_of_an_ideal_solar_cell_0.5_μm_thick_by_direct_absorption_percent": 0.1}, "structure": {"cell": {"a": 9.902, "b": 8.893, "c": 5.742, "beta": 110.99}, "sites": [["Ni", "4e", 0, 0.0833, 0.25], ["V", "8f", 0.2039, 0.4078, 0.2427], ["O", "8f", 0.1138, 0.0809, 0.6392], ["O", "8f", 0.1386, 0.4896, 0.9436], ["O", "8f", 0.1466, 0.2331, 0.2248]], "relaxed_in": "r²SCAN+U (U = 2.4 eV on Ni and 1 eV on V)", "starting_structure": "a calculated one from the Materials Project"}, "ground_state": {"method": "r²SCAN+U", "program": "dft", "energy_above_hull_meV_per_atom": 0, "magnetic_order": "ferromagnetic", "kind_of_order_is_decided_in_this_method": false}, "notes_on_the_results": {"notes": ["Every transition is moved up by 0.95 eV, which makes the least direct gap 3.93 eV, as in HSE06. That is also its band gap, to within 0.02 eV.", "The transition across r²SCAN+U's least direct gap, at a point near k = (0, 0.86, 0), is weak: its Kane energy 2|p|²/m is 0.01 eV, as a mean over polarisations. The first transition at that point whose mean Kane energy is 1 eV or more lies 0.52 eV higher.", "Some polarisation reaches 1 per μm at 3.93 eV, and at 4.01 eV all of them do, a spread of 0.08 eV. The first polarisation lies at 46° from a and the last at 22° from c, 86° apart.", "Up to 11 eV, the mean ε₂, smoothed, has peaks of 5.8 at 4.9 eV, 5.6 at 6.0 eV and 5.0 at 8.5 eV.", "The remaining notes are on the crystal's structure and ground state.", "The magnetic order is undecided, since the lowest states are too close to rank with confidence.", "The gap depends on the order: in r²SCAN+U and on the same k-points, another state, with opposed spins and no net moment, has a gap that is 0.08 eV wider."]}, "run_times": {"this_property": ["HSE06 single point with band energies (18 atoms, 36 k-points, bands at 11 k-points, spin-polarised): 59 s on 16 vCPUs (AMD EPYC).", "r²SCAN+U single point with independent-particle optics, 2 runs (18 atoms, 256 k-points, spin-polarised): 66 s (1 k-point for the optics, 58 empty bands) and 9.8 min (82 empty bands) on 16 vCPUs (AMD EPYC).", "Together these used 3.2 vCPU-hours."]}}